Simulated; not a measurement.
{"formula": "BiB2O4F", "space_group": "P3_2", "property": "shifts of the vibrations at Γ with pressure", "method": {"name": "harmonic modes at Γ, from force constants by perturbation theory in r²SCAN, in cells with 2% less and more volume, with the shape and atoms relaxed", "program": "The DFT code, with our own scripts for the modes and their slopes", "known_error": "In our tests on 14 insulators without moments, half of 62 measured slopes, all under 10 cm⁻¹ per GPa, were met within 0.4, and nine in ten within 1.1."}, "notes": ["A Grüneisen parameter is −d ln ν/d ln V, and a slope is that times the frequency over the bulk modulus, both at zero pressure and 0 K.", "In our tests, two codes' Grüneisen parameters differed by up to 0.15 for lines above 170 cm⁻¹, and mostly by up to 0.4 for those from 90 to 150, and none under 90 was compared. For a line near 90 cm⁻¹ that pressure softens fast, they were −5.9 and −4.4.", "Polar modes are taken at their transverse frequencies.", "The vibrations are calculated without spin–orbit coupling, which can shift them with such heavy atoms.", "The remaining notes are on the crystal's structure and ground state.", "With spin–orbit coupling a gap in r²SCAN is usually too narrow, so it needn't be nearer the real one than the gap without."], "structure": {"cell": {"a": 6.722, "c": 6.47}, "sites": [["Bi", "3a", 0.0393, 0.4331, 0], ["B", "3a", 0.017, 0.3965, 0.4506], ["B", "3a", 0.0237, 0.9035, 0.0018], ["O", "3a", 0.0375, 0.0946, 0.886], ["O", "3a", 0.149, 0.5914, 0.3149], ["O", "3a", 0.1529, 0.3528, 0.6007], ["O", "3a", 0.3108, 0.1089, 0.6404], ["F", "3a", 0.5763, 0.1445, 0.9025]], "relaxed_in": "r²SCAN", "starting_structure": "a measured one from the Crystallography Open Database"}, "values": {"highest_mode_slope_cm-1_per_GPa": 7.9, "highest_mode_gruneisen_parameter": 0.66, "least_gruneisen_parameter_of_modes_from_50_cm-1": -0.5, "modes": [{"frequency_cm-1": 81, "symmetry": "A", "allowed_in": "Raman and infrared", "gruneisen_parameter": 0.8, "slope_cm-1_per_GPa": 0.7, "kinetic_energy_and_motion": "Bi 95%"}, {"frequency_cm-1": 86, "symmetry": "E", "allowed_in": "Raman and infrared", "gruneisen_parameter": 0.5, "slope_cm-1_per_GPa": 0.4, "kinetic_energy_and_motion": "Bi 91%"}, {"frequency_cm-1": 101, "symmetry": "E", "allowed_in": "Raman and infrared", "gruneisen_parameter": 0.2, "slope_cm-1_per_GPa": 0.2, "kinetic_energy_and_motion": "Bi 59%, F 22%, O 16%"}, {"frequency_cm-1": 104, "symmetry": "A", "allowed_in": "Raman and infrared", "gruneisen_parameter": -0.5, "slope_cm-1_per_GPa": -0.6, "kinetic_energy_and_motion": "Bi 58%, O 28%"}, {"frequency_cm-1": 123, "symmetry": "A", "allowed_in": "Raman and infrared", "gruneisen_parameter": 0.4, "slope_cm-1_per_GPa": 0.5, "kinetic_energy_and_motion": "F 57%, O 22%, Bi 16%"}, {"frequency_cm-1": 127, "symmetry": "E", "allowed_in": "Raman and infrared", "gruneisen_parameter": 1.3, "slope_cm-1_per_GPa": 1.7, "kinetic_energy_and_motion": "Bi 40%, F 33%, O 23%"}, {"frequency_cm-1": 142, "symmetry": "A", "allowed_in": "Raman and infrared", "gruneisen_parameter": -0.5, "slope_cm-1_per_GPa": -0.7, "kinetic_energy_and_motion": "F 42%, O 30%, Bi 25%"}, {"frequency_cm-1": 159, "symmetry": "E", "allowed_in": "Raman and infrared", "gruneisen_parameter": 0.8, "slope_cm-1_per_GPa": 1.3, "kinetic_energy_and_motion": "O 48%, Bi 30%"}, {"frequency_cm-1": 169, "symmetry": "E", "allowed_in": "Raman and infrared", "gruneisen_parameter": 0.6, "slope_cm-1_per_GPa": 1.1, "kinetic_energy_and_motion": "F 48%, O 43%"}, {"frequency_cm-1": 170, "symmetry": "A", "allowed_in": "Raman and infrared", "gruneisen_parameter": 1.5, "slope_cm-1_per_GPa": 2.7, "kinetic_energy_and_motion": "O 63%, F 18%"}, {"frequency_cm-1": 177, "symmetry": "A", "allowed_in": "Raman and infrared", "gruneisen_parameter": 0.2, "slope_cm-1_per_GPa": 0.4, "kinetic_energy_and_motion": "O 44%, Bi 25%, F 22%"}, {"frequency_cm-1": 242, "symmetry": "E", "allowed_in": "Raman and infrared", "gruneisen_parameter": 0.42, "slope_cm-1_per_GPa": 1.1, "kinetic_energy_and_motion": "O 61%, F 26%"}, {"frequency_cm-1": 265, "symmetry": "E", "allowed_in": "Raman and infrared", "gruneisen_parameter": 0.63, "slope_cm-1_per_GPa": 1.8, "kinetic_energy_and_motion": "O 58%, F 33%"}, {"frequency_cm-1": 291, "symmetry": "A", "allowed_in": "Raman and infrared", "gruneisen_parameter": -0.08, "slope_cm-1_per_GPa": -0.2, "kinetic_energy_and_motion": "O 73%, F 20%"}, {"frequency_cm-1": 316, "symmetry": "A", "allowed_in": "Raman and infrared", "gruneisen_parameter": 0.25, "slope_cm-1_per_GPa": 0.8, "kinetic_energy_and_motion": "O 83%"}, {"frequency_cm-1": 323, "symmetry": "E", "allowed_in": "Raman and infrared", "gruneisen_parameter": 0.3, "slope_cm-1_per_GPa": 1.0, "kinetic_energy_and_motion": "O 77%, F 18%"}, {"frequency_cm-1": 377, "symmetry": "A", "allowed_in": "Raman and infrared", "gruneisen_parameter": 0.22, "slope_cm-1_per_GPa": 0.9, "kinetic_energy_and_motion": "O 83%"}, {"frequency_cm-1": 412, "symmetry": "A", "allowed_in": "Raman and infrared", "gruneisen_parameter": 0.22, "slope_cm-1_per_GPa": 1.0, "kinetic_energy_and_motion": "O 69%, F 22%"}, {"frequency_cm-1": 440, "symmetry": "E", "allowed_in": "Raman and infrared", "gruneisen_parameter": 0.01, "slope_cm-1_per_GPa": 0.0, "kinetic_energy_and_motion": "O 86%"}, {"frequency_cm-1": 448, "symmetry": "A", "allowed_in": "Raman and infrared", "gruneisen_parameter": 0.41, "slope_cm-1_per_GPa": 1.9, "kinetic_energy_and_motion": "O 81%"}, {"frequency_cm-1": 477, "symmetry": "E", "allowed_in": "Raman and infrared", "gruneisen_parameter": 0.47, "slope_cm-1_per_GPa": 2.4, "kinetic_energy_and_motion": "O 77%, F 16%"}, {"frequency_cm-1": 507, "symmetry": "E", "allowed_in": "Raman and infrared", "gruneisen_parameter": 0.25, "slope_cm-1_per_GPa": 1.3, "kinetic_energy_and_motion": "O 76%, F 16%"}, {"frequency_cm-1": 538, "symmetry": "A", "allowed_in": "Raman and infrared", "gruneisen_parameter": 0.33, "slope_cm-1_per_GPa": 1.9, "kinetic_energy_and_motion": "O 60%, F 35%"}, {"frequency_cm-1": 548, "symmetry": "E", "allowed_in": "Raman and infrared", "gruneisen_parameter": 0.35, "slope_cm-1_per_GPa": 2.0, "kinetic_energy_and_motion": "O 67%, F 20%"}, {"frequency_cm-1": 577, "symmetry": "E", "allowed_in": "Raman and infrared", "gruneisen_parameter": 0.44, "slope_cm-1_per_GPa": 2.7, "kinetic_energy_and_motion": "O 78%"}, {"frequency_cm-1": 589, "symmetry": "A", "allowed_in": "Raman and infrared", "gruneisen_parameter": 0.15, "slope_cm-1_per_GPa": 0.9, "kinetic_energy_and_motion": "O 70%, B 17%"}, {"frequency_cm-1": 607, "symmetry": "A", "allowed_in": "Raman and infrared", "gruneisen_parameter": 0.27, "slope_cm-1_per_GPa": 1.7, "kinetic_energy_and_motion": "O 66%, B 31%"}, {"frequency_cm-1": 650, "symmetry": "E", "allowed_in": "Raman and infrared", "gruneisen_parameter": 0.22, "slope_cm-1_per_GPa": 1.5, "kinetic_energy_and_motion": "O 58%, B 32%"}, {"frequency_cm-1": 666, "symmetry": "A", "allowed_in": "Raman and infrared", "gruneisen_parameter": 0.19, "slope_cm-1_per_GPa": 1.4, "kinetic_energy_and_motion": "O 81%, B 15%"}, {"frequency_cm-1": 714, "symmetry": "E", "allowed_in": "Raman and infrared", "gruneisen_parameter": 0.4, "slope_cm-1_per_GPa": 3.0, "kinetic_energy_and_motion": "O 71%, B 24%"}, {"frequency_cm-1": 753, "symmetry": "A", "allowed_in": "Raman and infrared", "gruneisen_parameter": 0.32, "slope_cm-1_per_GPa": 2.6, "kinetic_energy_and_motion": "O 80%, B 19%"}, {"frequency_cm-1": 763, "symmetry": "E", "allowed_in": "Raman and infrared", "gruneisen_parameter": 0.19, "slope_cm-1_per_GPa": 1.6, "kinetic_energy_and_motion": "O 74%, B 21%"}, {"frequency_cm-1": 851, "symmetry": "E", "allowed_in": "Raman and infrared", "gruneisen_parameter": 0.08, "slope_cm-1_per_GPa": 0.7, "kinetic_energy_and_motion": "O 53%, B 41%"}, {"frequency_cm-1": 853, "symmetry": "A", "allowed_in": "Raman and infrared", "gruneisen_parameter": 0.09, "slope_cm-1_per_GPa": 0.8, "kinetic_energy_and_motion": "O 45%, B 39%, F 16%"}, {"frequency_cm-1": 876, "symmetry": "A", "allowed_in": "Raman and infrared", "gruneisen_parameter": 0.44, "slope_cm-1_per_GPa": 4.1, "kinetic_energy_and_motion": "B 50%, O 49%; stretches B–O"}, {"frequency_cm-1": 891, "symmetry": "E", "allowed_in": "Raman and infrared", "gruneisen_parameter": 0.56, "slope_cm-1_per_GPa": 5.3, "kinetic_energy_and_motion": "B 58%, O 38%; stretches B–O"}, {"frequency_cm-1": 927, "symmetry": "E", "allowed_in": "Raman and infrared", "gruneisen_parameter": 0.16, "slope_cm-1_per_GPa": 1.5, "kinetic_energy_and_motion": "B 55%, O 44%; stretches B–O"}, {"frequency_cm-1": 940, "symmetry": "A", "allowed_in": "Raman and infrared", "gruneisen_parameter": 0.17, "slope_cm-1_per_GPa": 1.7, "kinetic_energy_and_motion": "B 74%, O 23%; stretches B–O and B–F"}, {"frequency_cm-1": 968, "symmetry": "E", "allowed_in": "Raman and infrared", "gruneisen_parameter": 0.94, "slope_cm-1_per_GPa": 9.6, "kinetic_energy_and_motion": "B 58%, O 41%; stretches B–O"}, {"frequency_cm-1": 973, "symmetry": "A", "allowed_in": "Raman and infrared", "gruneisen_parameter": 1.09, "slope_cm-1_per_GPa": 11.2, "kinetic_energy_and_motion": "B 66%, O 34%; stretches B–O"}, {"frequency_cm-1": 979, "symmetry": "A", "allowed_in": "Raman and infrared", "gruneisen_parameter": 0.31, "slope_cm-1_per_GPa": 3.2, "kinetic_energy_and_motion": "B 87%; stretches B–O"}, {"frequency_cm-1": 1003, "symmetry": "A", "allowed_in": "Raman and infrared", "gruneisen_parameter": 0.8, "slope_cm-1_per_GPa": 8.5, "kinetic_energy_and_motion": "B 67%, O 33%; stretches B–O"}, {"frequency_cm-1": 1025, "symmetry": "E", "allowed_in": "Raman and infrared", "gruneisen_parameter": 0.47, "slope_cm-1_per_GPa": 5.1, "kinetic_energy_and_motion": "B 69%, O 30%; stretches B–O"}, {"frequency_cm-1": 1049, "symmetry": "A", "allowed_in": "Raman and infrared", "gruneisen_parameter": 0.51, "slope_cm-1_per_GPa": 5.7, "kinetic_energy_and_motion": "B 53%, O 47%; stretches B–O"}, {"frequency_cm-1": 1063, "symmetry": "E", "allowed_in": "Raman and infrared", "gruneisen_parameter": 0.58, "slope_cm-1_per_GPa": 6.5, "kinetic_energy_and_motion": "B 79%, O 21%; stretches B–O"}, {"frequency_cm-1": 1144, "symmetry": "E", "allowed_in": "Raman and infrared", "gruneisen_parameter": 0.66, "slope_cm-1_per_GPa": 7.9, "kinetic_energy_and_motion": "B 65%, O 35%; stretches B–O"}], "bulk_modulus_GPa": 95, "percent_change_of_axes_for_1_percent_of_volume": {"a": 0.4, "c": 0.19}}, "ground_state": {"method": "r²SCAN", "program": "dft", "energy_above_hull_meV_per_atom": 0, "magnetic_order": "none"}, "notes_on_the_results": {"notes": ["A separate calculation of its harmonic spectrum, by frozen waves, found no imaginary mode at its own wavevectors.", "The remaining notes are on the crystal's structure and ground state.", "Without spin–orbit coupling, a wide gap in r²SCAN of an oxide of Bi is typically within about 10% of the measured edge of absorption."]}, "run_times": {"this_property": ["r²SCAN relaxation in a fixed cell, 7 runs (24 atoms, 150 k-points): from 15 s (5 steps) to 30 s (7 steps) on 16 vCPUs (AMD EPYC), summing to 2.4 min.", "r²SCAN DFPT Γ-point phonons with their ground state, 3 runs (24 atoms, 4×4×4 k-mesh): 34 to 48 s each on 16 vCPUs (AMD EPYC), summing to 2.0 min.", "Together these used 69 vCPU-minutes."]}}